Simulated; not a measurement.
{"formula": "Ag2BiO3", "space_group": "Pnna", "property": "plasma frequency and Fermi velocity", "method": {"name": "r²SCAN", "program": "The DFT code and BoltzTraP2 26.3.1", "known_error": "In our tests on 28 metals, its plasma frequencies missed the measured ones by 13% in the median and were mostly too high, most of all in the magnets Fe and FeSn, at 1.7 and 2.6 times the measured."}, "notes": ["BoltzTraP2 interpolated the bands from 4800 irreducible k-points. The sums over the Fermi surface are at 300 K, without spin–orbit coupling. The plasma frequency is Drude's, unscreened. All electrons are taken to have one mean free path λ, which isn't calculated. Correlations that make electrons heavier are left out.", "The remaining notes are on the crystal's structure and ground state.", "A real form can lie above another if it is made at high pressure or temperature. DFT can also misrank two forms, as r²SCAN puts rutile above anatase, and hcp Co above bcc.", "r²SCAN puts Cu's and Ag's filled d levels too high, so such a compound's gap is typically 0.8 to 1.5 eV too narrow, and can close."], "caution": "Some of these results are doubtful; see the notes after them.", "structure": {"cell": {"a": 6.048, "b": 6.25, "c": 9.691}, "sites": [["Ag", "4a", 0, 0, 0], ["Ag", "4d", 0.2191, 0.25, 0.25], ["Bi", "4c", 0.25, 0, 0.604], ["O", "4d", 0.85, 0.25, 0.25], ["O", "8e", 0.0662, 0.6817, 0.0621]], "relaxed_in": "r²SCAN", "starting_structure": "a calculated one from the Materials Project"}, "values": {"plasma_frequency_eV": 0.93, "rms_fermi_velocity_1e5_m_per_s": 3.19, "resistivity_times_mean_free_path_1e-16_ohm_m2": 190, "lowest_plasma_frequency_eV": 0.64, "highest_plasma_frequency_eV": 1.31, "resistivity_times_mean_free_path_along_best_axis_1e-16_ohm_m2": 101, "resistivity_times_mean_free_path_along_worst_axis_1e-16_ohm_m2": 350}, "ground_state": {"method": "r²SCAN", "program": "dft", "energy_above_hull_meV_per_atom": 13, "magnetic_order": "none"}, "notes_on_the_results": {"notes": ["The plasma frequency is 1.31 eV along b, 0.67 along a and 0.64 along c, with a root mean square of 0.93. On their own k-mesh, these sums have 0.049 states per eV and atom at the Fermi level.", "The resistivity times λ is 101 × 10⁻¹⁶ Ω m² along b, 331 along a and 350 along c, with a harmonic mean of 190.", "In this method it has few carriers, whose number rests on a slight overlap of the bands, so these figures are only rough.", "The remaining notes are on the crystal's structure and ground state.", "The crystal lies 13 meV per atom above another structure of this formula, a measured one (COD 1509761) in space group Pnn2."]}, "run_times": {"this_property": ["r²SCAN single point with band energies, 21 runs (24 atoms, 120 k-points): from 12 s (bands at 50 k-points) to 3.5 min (bands at 590 k-points) on 16 vCPUs, summing to 20 min.", "BoltzTraP2, band interpolation and Boltzmann transport, 5 runs (24 atoms, 4 bands): from 2 s (50 irreducible k-points) to 16 s (1,771 irreducible k-points) on 4 vCPUs (AMD EPYC), summing to 26 s.", "BoltzTraP2, band interpolation and Boltzmann transport (24 atoms, 4 bands, 4,800 irreducible k-points): 2.0 min on 32 vCPUs (AMD EPYC).", "Together these used 6.5 vCPU-hours."]}}